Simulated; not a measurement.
{"formula": "CaPb2(BO3)2", "space_group": "C2/m", "property": "spin–orbit splittings at the band edges", "method": {"name": "r²SCAN with spin–orbit coupling", "program": "dft", "known_error": "In our tests on 11 semiconductors with no atom heavier than tellurium, r²SCAN's split-off energies were typically 5% under the measured ones (in Carrier and Wei, arXiv:cond-mat/0403409), while its gaps are usually too narrow, and its spin splittings have had only one test against measurement (Sakano et al., arXiv:1205.3005)."}, "notes": ["The bands, and so the gap, were made self-consistent with spin–orbit coupling, with no atom moved.", "The crystal has an inversion, which with time reversal keeps every level twofold, so no band's spins are split.", "Coordinates of k are in the reciprocal axes of the conventional cell.", "The remaining notes are on the crystal's structure and ground state.", "The gap in r²SCAN is typically 20 to 30% too narrow, by our tests.", "With spin–orbit coupling a gap in r²SCAN is usually too narrow, so it needn't be nearer the real one than the gap without."], "structure": {"cell": {"a": 9.467, "b": 5.386, "c": 6.829, "beta": 123.72}, "sites": [["Ca", "2a", 0, 0, 0], ["Pb", "4i", 0.2076, 0, 0.6611], ["B", "4i", 0.4575, 0, 0.2573], ["O", "4i", 0.2942, 0, 0.1921], ["O", "8j", 0.0478, 0.2815, 0.2876]], "relaxed_in": "r²SCAN", "starting_structure": "a calculated one from the Alexandria database"}, "values": {"r²SCAN_gap_without_the_coupling_eV": 2.7, "r²SCAN_gap_with_the_coupling_eV": 2.42, "valence_top_at": "near k = (0.17, 0.56, −0.36)", "conduction_bottom_at": "zone-boundary point k = (1, 0, 0)", "valence_spin_splitting_meV": 0, "valence_spin_splitting_coefficient_α_eV_Å": 0, "conduction_spin_splitting_meV": 0, "conduction_spin_splitting_coefficient_α_eV_Å": 0}, "ground_state": {"method": "r²SCAN", "program": "dft", "energy_above_hull_meV_per_atom": 34, "magnetic_order": "none"}, "notes_on_the_results": {"notes": ["Without the coupling, neither edge is a threefold level that lies clear of the other bands, so no split-off energy is given."]}, "run_times": {"this_property": ["r²SCAN+SOC single point with band energies (11 atoms, 72 k-points, with a search for the band edges over many further k-points): 15 s on 16 vCPUs (Intel Xeon)."]}}